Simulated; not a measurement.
{"material": "amorphous Hf₀.₇In₀.₃O₁.₈₅ on GaN", "family": "amorphous insulators on GaN and silicon carbide", "design": {"channel": "GaN", "host": "Hf", "guest": "In", "share": 0.3, "nitrogen": 0}, "what": "one cell of amorphous Hf₀.₇In₀.₃O₁.₈₅", "formula": "Hf28In12O74", "method": "Quenched from the melt with the learned potential PET-MAD, which also gave the vibrations, and relaxed with its cell in r²SCAN (our DFT code). The gap with vibrations is from one snapshot, so its difference from the gap at rest is noisy. A gap is at Γ. It passes over one filled level for every 20 anions, and up to as many empty ones that are spread over fewer than ten atoms. The optical permittivity is from r²SCAN in VASP.", "check_against_measurements": {"summary": "Barriers for holes were compared with 18 photoemission values from three groups, mostly of simple oxides on GaN. A change of insulator within one group's values was 0.63 eV off, against 1.03 eV for predicting no change, but among the metal oxides alone it was hardly better than predicting no change. Barriers for electrons failed the same check (1.6 eV off, no better than no change), and oxynitrides, the interface's own dipole and the other properties are unchecked.", "properties": {"barrier for holes": {"bar": "missed, with an error in a change of 0.63 eV, where 0.5 was allowed and predicting no change gives 1.03", "least_change_taken_as_resolved": "0.65 eV"}}, "failed": {"barrier for electrons": "an error in a change of 1.63 eV, against a bar of 0.50 and 1.60 for predicting no change"}}, "known_limit": "Against 12 measured cases on GaN and SiC, ten of this method's conduction edges were within about 0.8 eV, as often high as low. MgO's was about 3 eV too low, and that of an oxide of Al and Ti 1.5 eV too high. So a change in the barrier for electrons between insulators was no better than predicting none.", "caveats": ["By our own rule, a cell is partly crystallised if its cations' strongest Bragg peak is over half a perfect crystal's. Glassy ones have 0.15 to 0.4 of it, and some lie between.", "The hybrid's gaps of these glasses can miss those of real films by about 2 eV either way. Silica's is 9.9 eV against a measured 8.9 (Afanas'ev and Stesmans, 2000), and MgO's barriers on GaN are 2.3 eV for holes and 0.1 for electrons, against a measured 1.2 and 2.8 (Supardan and colleagues, 2019)."], "quench_ps": 13.8, "partly_crystallised": false, "density_g_cm3": 7.9, "optical_permittivity_zz": 3.888, "gap_ev": {"r2scan": 3.159, "hse06": 4.226, "dielectric_dependent_pbe0": 5.043, "dielectric_dependent_pbe0_with_vibrations": 4.923}, "cations": {"Hf": {"anions_around": 6.143, "median_bond_angstrom": 2.103}, "In": {"anions_around": 5.333, "median_bond_angstrom": 2.163}}, "largest_force_left_ev_angstrom": 0.03, "structure_from_learned_potential": {"lattice_angstrom": [[11.672, 0.0, 0.0], [0.0, 11.672, 0.0], [0.0, 0.0, 11.672]], "sites_fractional": [["O", 0.6855, 0.7668, 0.2694], ["O", 0.6484, 0.7219, 0.6179], ["O", 0.7488, 0.3406, 0.3012], ["Hf", 0.8781, 0.5671, 0.2354], ["O", 0.6082, 0.964, 0.7926], ["In", 0.2398, 0.7141, 0.6931], ["Hf", 0.9225, 0.9987, 0.6487], ["O", 0.8262, 0.2018, 0.1275], ["In", 0.8414, 0.1714, 0.3131], ["O", 0.1554, 0.2796, 0.6386], ["O", 0.3401, 0.5857, 0.5935], ["O", 0.4332, 0.6871, 0.7637], ["O", 0.0244, 0.1977, 0.9669], ["O", 0.2746, 0.612, 0.3159], ["O", 0.0026, 0.1445, 0.6173], ["In", 0.7947, 0.8528, 0.1448], ["Hf", 0.6752, 0.9077, 0.6423], ["In", 0.2519, 0.7786, 0.3928], ["O", 0.8392, 0.8331, 0.6478], ["In", 0.8014, 0.3367, 0.8054], ["O", 0.9826, 0.856, 0.1746], ["Hf", 0.6213, 0.9701, 0.3141], ["Hf", 0.9659, 0.737, 0.554], ["Hf", 0.0445, 0.7212, 0.0751], ["O", 0.3394, 0.6367, 0.9763], ["O", 0.0508, 0.606, 0.2164], ["O", 0.9874, 0.3848, 0.8111], ["O", 0.5757, 0.3213, 0.0831], ["Hf", 0.7238, 0.7262, 0.4428], ["O", 0.5449, 0.6706, 0.4208], ["O", 0.1662, 0.3418, 0.0673], ["O", 0.8484, 0.598, 0.8184], ["Hf", 0.3917, 0.5064, 0.74], ["O", 0.6191, 0.3015, 0.7966], ["O", 0.6401, 0.1268, 0.9641], ["O", 0.2257, 0.1422, 0.4397], ["In", 0.7536, 0.6111, 0.9757], ["O", 0.5263, 0.4431, 0.28], ["Hf", 0.3328, 0.6589, 0.1557], ["O", 0.9482, 0.5147, 0.3878], ["O", 0.9974, 0.9859, 0.8004], ["Hf", 0.469, 0.7065, 0.5762], ["O", 0.4604, 0.8753, 0.9265], ["O", 0.4112, 0.4204, 0.8957], ["O", 0.5273, 0.2204, 0.5181], ["In", 0.8549, 0.1144, 0.9733], ["Hf", 0.5201, 0.2413, 0.9325], ["Hf", 0.8166, 0.4339, 0.4695], ["Hf", 0.2565, 0.468, 0.9634], ["O", 0.7652, 0.0478, 0.6196], ["O", 0.371, 0.2231, 0.0456], ["O", 0.1823, 0.1083, 0.8254], ["In", 0.0298, 0.5643, 0.8088], ["O", 0.7425, 0.5681, 0.3559], ["Hf", 0.623, 0.9506, 0.9722], ["Hf", 0.05, 0.2197, 0.7709], ["O", 0.6097, 0.9542, 0.1453], ["O", 0.2045, 0.7639, 0.1077], ["O", 0.6585, 0.7737, 0.9877], ["O", 0.0627, 0.6928, 0.6929], ["O", 0.8157, 0.9777, 0.2834], ["O", 0.0768, 0.5491, 0.9821], ["O", 0.3176, 0.4844, 0.1295], ["O", 0.3197, 0.7984, 0.5491], ["Hf", 0.7152, 0.5875, 0.705], ["Hf", 0.1378, 0.9355, 0.8784], ["O", 0.6201, 0.5957, 0.8586], ["O", 0.8017, 0.9502, 0.9925], ["O", 0.0617, 0.7917, 0.9232], ["O", 0.365, 0.8147, 0.2495], ["O", 0.8308, 0.6126, 0.5601], ["In", 0.4085, 0.3429, 0.1757], ["O", 0.1067, 0.677, 0.4649], ["Hf", 0.2097, 0.194, 0.9877], ["O", 0.5539, 0.5174, 0.6581], ["In", 0.9972, 0.3781, 0.0144], ["O", 0.1991, 0.015, 0.0326], ["O", 0.6621, 0.1375, 0.335], ["In", 0.3035, 0.2149, 0.7204], ["O", 0.008, 0.9068, 0.522], ["O", 0.7634, 0.4209, 0.6542], ["O", 0.1393, 0.3764, 0.4044], ["O", 0.2145, 0.3131, 0.8595], ["O", 0.6707, 0.8901, 0.4646], ["Hf", 0.4953, 0.7052, 0.9333], ["O", 0.1544, 0.9119, 0.3222], ["O", 0.9054, 0.292, 0.4602], ["Hf", 0.4269, 0.9642, 0.7596], ["O", 0.6437, 0.4001, 0.4829], ["Hf", 0.5842, 0.2917, 0.3645], ["O", 0.9109, 0.4223, 0.1626], ["O", 0.5033, 0.6594, 0.1218], ["O", 0.8065, 0.4032, 0.9688], ["O", 0.4088, 0.3492, 0.6678], ["O", 0.4988, 0.8781, 0.6292], ["Hf", 0.7393, 0.3528, 0.1249], ["Hf", 0.1224, 0.5369, 0.3618], ["Hf", 0.0866, 0.2303, 0.4791], ["Hf", 0.3897, 0.1201, 0.457], ["O", 0.8711, 0.1773, 0.8052], ["Hf", 0.5771, 0.3433, 0.6331], ["O", 0.9963, 0.1013, 0.3643], ["O", 0.2259, 0.546, 0.7958], ["O", 0.4253, 0.2359, 0.3171], ["O", 0.7121, 0.5348, 0.1422], ["O", 0.2653, 0.8783, 0.7797], ["O", 0.8695, 0.6822, 0.0932], ["In", 0.2502, 0.9253, 0.1738], ["Hf", 0.591, 0.6013, 0.2582], ["O", 0.8886, 0.7696, 0.3936], ["O", 0.4637, 0.9969, 0.3735], ["Hf", 0.9798, 0.927, 0.3414], ["O", 0.3705, 0.0746, 0.6282], ["O", 0.4242, 0.1273, 0.8397]]}, "structure_after_r2scan": {"lattice_angstrom": [[11.813, 0.159, 0.16], [0.159, 11.423, 0.013], [0.16, 0.013, 11.78]], "sites_fractional": [["O", 0.6866, 0.7727, 0.2708], ["O", 0.6508, 0.725, 0.6163], ["O", 0.7442, 0.3416, 0.2955], ["Hf", 0.8777, 0.562, 0.2308], ["O", 0.6037, 0.9604, 0.7932], ["In", 0.2356, 0.7152, 0.6894], ["Hf", 0.9131, 0.0057, 0.6544], ["O", 0.8237, 0.1965, 0.1243], ["In", 0.8414, 0.1733, 0.3091], ["O", 0.1554, 0.2671, 0.6391], ["O", 0.3487, 0.5908, 0.6046], ["O", 0.4466, 0.6971, 0.7683], ["O", 0.0256, 0.1906, 0.9614], ["O", 0.2699, 0.6078, 0.3134], ["O", 0.994, 0.1484, 0.6122], ["In", 0.7973, 0.8565, 0.1438], ["Hf", 0.6728, 0.9132, 0.6409], ["In", 0.2524, 0.7745, 0.3957], ["O", 0.8362, 0.8378, 0.6581], ["In", 0.8009, 0.3333, 0.8037], ["O", 0.9812, 0.8556, 0.1734], ["Hf", 0.6232, 0.9695, 0.3139], ["Hf", 0.9619, 0.7384, 0.557], ["Hf", 0.0443, 0.7195, 0.0727], ["O", 0.3476, 0.634, 0.9765], ["O", 0.0482, 0.6001, 0.2106], ["O", 0.987, 0.377, 0.8089], ["O", 0.5727, 0.3233, 0.0826], ["Hf", 0.7247, 0.7264, 0.4426], ["O", 0.5467, 0.676, 0.4231], ["O", 0.16, 0.3393, 0.0673], ["O", 0.8492, 0.5964, 0.815], ["Hf", 0.4036, 0.5175, 0.7532], ["O", 0.621, 0.3033, 0.795], ["O", 0.641, 0.1301, 0.96], ["O", 0.2262, 0.1319, 0.4369], ["In", 0.7563, 0.61, 0.9741], ["O", 0.5233, 0.4482, 0.2814], ["Hf", 0.3335, 0.6555, 0.1548], ["O", 0.9457, 0.5127, 0.3817], ["O", 0.0119, 0.9998, 0.7927], ["Hf", 0.4722, 0.7128, 0.5787], ["O", 0.4601, 0.8826, 0.9356], ["O", 0.4146, 0.4158, 0.8996], ["O", 0.5223, 0.2231, 0.5192], ["In", 0.8589, 0.1099, 0.9724], ["Hf", 0.5169, 0.2475, 0.9309], ["Hf", 0.816, 0.4351, 0.4697], ["Hf", 0.2544, 0.4663, 0.9648], ["O", 0.7579, 0.0571, 0.6207], ["O", 0.3698, 0.2223, 0.0481], ["O", 0.1933, 0.1074, 0.828], ["In", 0.0303, 0.5593, 0.8058], ["O", 0.7421, 0.5682, 0.3545], ["Hf", 0.6234, 0.9539, 0.973], ["Hf", 0.0512, 0.2043, 0.7685], ["O", 0.6155, 0.9587, 0.1447], ["O", 0.2021, 0.7585, 0.1053], ["O", 0.658, 0.7726, 0.9849], ["O", 0.0613, 0.691, 0.6905], ["O", 0.8169, 0.9799, 0.2829], ["O", 0.0748, 0.5468, 0.9771], ["O", 0.3122, 0.4795, 0.1291], ["O", 0.3179, 0.8025, 0.5481], ["Hf", 0.716, 0.5881, 0.706], ["Hf", 0.1416, 0.9369, 0.8798], ["O", 0.6225, 0.5892, 0.8614], ["O", 0.802, 0.9449, 0.987], ["O", 0.06, 0.7956, 0.9227], ["O", 0.3592, 0.8133, 0.2486], ["O", 0.8321, 0.6127, 0.5594], ["In", 0.4105, 0.3403, 0.1792], ["O", 0.1023, 0.6741, 0.4654], ["Hf", 0.2137, 0.1923, 0.9878], ["O", 0.5596, 0.5216, 0.6587], ["In", 0.9948, 0.3729, 0.0086], ["O", 0.1961, 0.0123, 0.0329], ["O", 0.6615, 0.1386, 0.3359], ["In", 0.307, 0.2255, 0.7212], ["O", 0.9976, 0.911, 0.5244], ["O", 0.766, 0.4192, 0.6527], ["O", 0.1368, 0.3737, 0.4084], ["O", 0.2204, 0.3172, 0.8631], ["O", 0.6744, 0.895, 0.4651], ["Hf", 0.4989, 0.709, 0.9366], ["O", 0.1466, 0.902, 0.3222], ["O", 0.9035, 0.2899, 0.453], ["Hf", 0.4271, 0.9655, 0.7641], ["O", 0.6472, 0.3983, 0.484], ["Hf", 0.5817, 0.2946, 0.3674], ["O", 0.9081, 0.414, 0.1577], ["O", 0.5029, 0.6611, 0.1256], ["O", 0.8046, 0.4002, 0.9668], ["O", 0.4144, 0.3589, 0.6742], ["O", 0.4983, 0.8855, 0.6265], ["Hf", 0.7343, 0.3506, 0.1221], ["Hf", 0.1173, 0.5352, 0.3576], ["Hf", 0.086, 0.2228, 0.4761], ["Hf", 0.3892, 0.1181, 0.4602], ["O", 0.8697, 0.1676, 0.8028], ["Hf", 0.5791, 0.3421, 0.6333], ["O", 0.9977, 0.1011, 0.3579], ["O", 0.2323, 0.5518, 0.8008], ["O", 0.4249, 0.2385, 0.3238], ["O", 0.7123, 0.5368, 0.1423], ["O", 0.2683, 0.8736, 0.7825], ["O", 0.8705, 0.681, 0.0897], ["In", 0.2413, 0.9224, 0.1746], ["Hf", 0.5915, 0.6057, 0.2597], ["O", 0.8876, 0.7707, 0.3977], ["O", 0.467, 0.9931, 0.3769], ["Hf", 0.9766, 0.9248, 0.3423], ["O", 0.3705, 0.078, 0.6321], ["O", 0.4264, 0.1323, 0.8402]]}, "run_times": ["r²SCAN and HSE06 on the channel's crystal in our DFT code (4 atoms): 11 s on 16 vCPUs (Intel Xeon).", "melt, quench and vibrations of the glass with PET-MAD, 6 runs (114 atoms): 968 to 2,428 s each on 4 vCPUs (AMD EPYC, Intel Xeon).", "r²SCAN relaxation of the glass in our DFT code, 6 runs (114 atoms): 215 to 693 s each on 16 vCPUs (AMD EPYC, Intel Xeon).", "levels of the glass in our DFT code, once with HSE06 and twice with dielectric-dependent PBE0, 6 runs (114 atoms): 600 to 2,078 s each on 16 vCPUs (AMD EPYC, Intel Xeon).", "melt and quench of the insulator on the channel with PET-MAD, 10 runs (291 atoms): 812 to 2,088 s each on 16 vCPUs (AMD EPYC, Intel Xeon).", "r²SCAN relaxation of the stack in our DFT code, 10 runs (381 atoms): 445 to 1,617 s each on 16 vCPUs (AMD EPYC, Intel Xeon)."]}